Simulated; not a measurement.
{"formula": "Gd5Si3", "space_group": "P6_3/mcm", "property": "magnetic order and moments", "units": {"net spin moment": "μB per formula unit", "spin moment of Gd": "μB"}, "notes": ["An atom's calculated moment is the spin within a sphere whose radius is about 0.4 of its shortest bond. That isn't what is measured: in an ionic crystal it leaves out part of the ion's spin, a tenth in one test. So no difference from a measured moment is worked out.", "The measured volume is a single paper's, mostly at room temperature, and other papers' can differ from it by 1 or 2%.", "A ground state's magnetic order is among collinear orders.", "A ground state's net spin moment is of the spins alone.", "A ground state's spin moment of Gd is of the spin within an atomic sphere.", "A hybrid's magnetic order is among a few collinear orders from r²SCAN's search.", "The starting structure is a measured one from the Crystallography Open Database, with 16 atoms in the primitive cell.", "Each ground state has the lowest of a few collinear magnetic orders, which needn't be the real crystal's.", "A method without structure_from relaxed the crystal itself. Its time sums all of its runs on this crystal, with any search of magnetic orders. A method with structure_from starts from that ground state, whose runs its time leaves out, and so does one with relaxed_again_from, which then relaxes the crystal by its own method. Runs on elements and free atoms, which many crystals share, are mostly left out too. Machines differ, so like runs' times can differ severalfold. K-points are counted before symmetry."], "calculated": {"the local density approximation": [{"method": "LDA", "program": "our DFT code", "values": {"magnetic order": "ferromagnetic", "net spin moment": 36.43, "spin moment of Gd": 7.05}, "volume_above_measured_percent": -6.8, "vCPU_hours": 9.6, "longest_run": "Our DFT code, LDA relaxation (32 atoms, 144 k-points, spin-polarised, 5 steps): 11 min on 16 vCPUs (Intel Xeon)", "notes_on_the_results": {"notes": ["Its relaxed structure has space group C2/m."]}}], "GGAs": [{"method": "AM05", "program": "VASP 6.6.1", "values": {"magnetic order": "ferromagnetic", "net spin moment": 36.96, "spin moment of Gd": 7.09}, "volume_above_measured_percent": -2.7}, {"method": "BLYP", "program": "our DFT code", "qualified_as": {"magnetic order": "undecided"}, "values": {"magnetic order": "ferromagnetic", "net spin moment": 36.14, "spin moment of Gd": 7.06}, "volume_above_measured_percent": 6.5, "vCPU_hours": 1.9, "longest_run": "Our DFT code, BLYP relaxation (32 atoms, 45 k-points, spin-polarised, 6 steps): 3.2 min on 16 vCPUs (Intel Xeon)"}, {"method": "PBE", "program": "VASP 6.6.1", "values": {"magnetic order": "ferromagnetic", "net spin moment": 37.36, "spin moment of Gd": 7.15}, "volume_above_measured_percent": 1.5}, {"method": "PBE", "program": "our DFT code", "values": {"magnetic order": "ferromagnetic", "net spin moment": 37.46, "spin moment of Gd": 7.16}, "volume_above_measured_percent": 1.3, "vCPU_hours": 1.6, "longest_run": "Our DFT code, PBE single point with band energies (16 atoms, 288 k-points, bands at 78 k-points, spin-polarised): 59 s on 16 vCPUs (Intel Xeon)"}, {"method": "PBEsol", "program": "our DFT code", "values": {"magnetic order": "ferromagnetic", "net spin moment": 37.39, "spin moment of Gd": 7.14}, "volume_above_measured_percent": -2.9, "vCPU_hours": 1.7, "longest_run": "Our DFT code, PBEsol single point (32 atoms, 108 k-points, spin-polarised, light settings): 72 s on 16 vCPUs (Intel Xeon)"}, {"method": "PBEsol", "program": "VASP 6.6.1", "values": {"magnetic order": "ferromagnetic", "net spin moment": 37.26, "spin moment of Gd": 7.12}, "volume_above_measured_percent": -2.8}, {"method": "revPBE", "program": "our DFT code", "values": {"magnetic order": "ferromagnetic", "net spin moment": 37.66, "spin moment of Gd": 7.19}, "volume_above_measured_percent": 3.5, "vCPU_hours": 1.5, "longest_run": "Our DFT code, revPBE relaxation (16 atoms, 150 k-points, spin-polarised, 7 steps): 51 s on 16 vCPUs (AMD EPYC)"}, {"method": "RPBE", "program": "our DFT code", "values": {"magnetic order": "ferromagnetic", "net spin moment": 37.71, "spin moment of Gd": 7.2}, "volume_above_measured_percent": 4.3, "vCPU_hours": 1.3, "longest_run": "Our DFT code, RPBE relaxation (16 atoms, 150 k-points, spin-polarised, 7 steps): 47 s on 16 vCPUs (AMD EPYC)"}], "GGAs with dispersion forces": [{"method": "BEEF-vdW", "program": "VASP 6.6.1", "values": {"magnetic order": "ferromagnetic", "net spin moment": 37.6, "spin moment of Gd": 7.17}, "volume_above_measured_percent": 2.4}, {"method": "optB86b-vdW", "program": "VASP 6.6.1", "values": {"magnetic order": "ferromagnetic", "net spin moment": 36.97, "spin moment of Gd": 7.11}, "volume_above_measured_percent": -0.8}, {"method": "optB88-vdW", "program": "VASP 6.6.1", "values": {"magnetic order": "ferromagnetic", "net spin moment": 36.79, "spin moment of Gd": 7.1}, "volume_above_measured_percent": 0.9}, {"method": "PBE+D3", "program": "our DFT code", "values": {"magnetic order": "ferromagnetic", "net spin moment": 37.48, "spin moment of Gd": 7.16}, "volume_above_measured_percent": -3.1, "vCPU_hours": 3.7, "longest_run": "Our DFT code, PBE+D3 relaxation (32 atoms, 72 k-points, spin-polarised, 10 steps): 6.1 min on 16 vCPUs (AMD EPYC)"}, {"method": "rev-vdW-DF2", "program": "VASP 6.6.1", "values": {"magnetic order": "ferromagnetic", "net spin moment": 36.9, "spin moment of Gd": 7.11}, "volume_above_measured_percent": -0.5}, {"method": "revPBE+D3", "program": "our DFT code", "values": {"magnetic order": "ferromagnetic", "net spin moment": 37.65, "spin moment of Gd": 7.17}, "volume_above_measured_percent": -4.7, "vCPU_hours": 3.2, "longest_run": "Our DFT code, revPBE+D3 relaxation (32 atoms, 75 k-points, spin-polarised, 11 steps): 5.6 min on 16 vCPUs (Intel Xeon)"}, {"method": "rVV10", "program": "VASP 6.6.1", "values": {"magnetic order": "ferromagnetic", "net spin moment": 37.25, "spin moment of Gd": 7.14}, "volume_above_measured_percent": 2.1}, {"method": "vdW-DF-cx", "program": "VASP 6.6.1", "values": {"magnetic order": "ferromagnetic", "net spin moment": 37.1, "spin moment of Gd": 7.12}, "volume_above_measured_percent": -2.0}, {"method": "vdW-DF2", "program": "VASP 6.6.1", "values": {"magnetic order": "ferromagnetic", "net spin moment": 36.09, "spin moment of Gd": 7.07}, "volume_above_measured_percent": 8.4}, {"method": "vdW-DF3-opt2", "program": "VASP 6.6.1", "values": {"magnetic order": "ferromagnetic", "net spin moment": 36.89, "spin moment of Gd": 7.11}, "volume_above_measured_percent": -0.9}], "meta-GGAs": [{"method": "LAK", "program": "VASP 6.6.1", "values": {"magnetic order": "ferromagnetic", "net spin moment": 37.95, "spin moment of Gd": 7.29}, "volume_above_measured_percent": 4.4}, {"method": "r²SCAN", "program": "our DFT code", "values": {"magnetic order": "ferromagnetic", "net spin moment": 38.01, "spin moment of Gd": 7.32}, "volume_above_measured_percent": 1.5, "vCPU_hours": 2.8, "longest_run": "Our DFT code, r²SCAN single point with band energies (16 atoms, 288 k-points, bands at 172 k-points, spin-polarised): 83 s on 16 vCPUs (Intel Xeon)"}, {"method": "r²SCAN", "program": "VASP 6.6.1", "values": {"magnetic order": "ferromagnetic", "net spin moment": 38.01, "spin moment of Gd": 7.32}, "volume_above_measured_percent": 1.6}, {"method": "r²SCAN+D3", "program": "our DFT code", "values": {"magnetic order": "ferromagnetic", "net spin moment": 38.01, "spin moment of Gd": 7.31}, "volume_above_measured_percent": -0.5, "vCPU_hours": 2.6, "longest_run": "Our DFT code, r²SCAN+D3 single point (32 atoms, 144 k-points, spin-polarised): 1.9 min on 16 vCPUs (Intel Xeon)"}, {"method": "r²SCAN+D4", "program": "our DFT code", "values": {"magnetic order": "ferromagnetic", "net spin moment": 38.01, "spin moment of Gd": 7.32}, "volume_above_measured_percent": 0.5, "vCPU_hours": 3.3, "longest_run": "Our DFT code, r²SCAN+D4 single point (32 atoms, 144 k-points, spin-polarised): 1.9 min on 16 vCPUs (Intel Xeon)"}, {"method": "r²SCAN+rVV10", "program": "our DFT code", "values": {"magnetic order": "ferromagnetic", "net spin moment": 38.01, "spin moment of Gd": 7.32}, "volume_above_measured_percent": 0.3, "vCPU_hours": 2.9, "longest_run": "Our DFT code, r²SCAN+rVV10 relaxation (32 atoms, 75 k-points, spin-polarised, 6 steps): 1.9 min on 16 vCPUs (Intel Xeon)"}], "hybrid functionals": [{"method": "B3LYP", "program": "our DFT code", "qualified_as": {"magnetic order": "undecided"}, "values": {"magnetic order": "ferromagnetic", "net spin moment": 37.87, "spin moment of Gd": 7.31}, "volume_above_measured_percent": 4.9, "vCPU_hours": 36, "longest_run": "Our DFT code, B3LYP relaxation (32 atoms, 2×2×2 k-mesh, spin-polarised, 8 steps): 34 min on 32 vCPUs (AMD EPYC)"}, {"method": "HSE06", "program": "our DFT code", "qualified_as": {"magnetic order": "undecided"}, "values": {"magnetic order": "ferromagnetic", "net spin moment": 38.0, "spin moment of Gd": 7.32}, "volume_above_measured_percent": 1.8, "vCPU_hours": 24, "longest_run": "Our DFT code, HSE06 relaxation (32 atoms, 2×2×2 k-mesh, spin-polarised, 5 steps): 16 min on 32 vCPUs (AMD EPYC)"}, {"method": "HSE06+D3", "program": "our DFT code", "qualified_as": {"magnetic order": "undecided"}, "values": {"magnetic order": "ferromagnetic", "net spin moment": 38.0, "spin moment of Gd": 7.3}, "volume_above_measured_percent": -4.2, "vCPU_hours": 23, "longest_run": "Our DFT code, HSE06+D3 relaxation (32 atoms, 2×2×2 k-mesh, spin-polarised, 6 steps): 19 min on 32 vCPUs (AMD EPYC)"}, {"method": "HSEsol", "program": "our DFT code", "qualified_as": {"magnetic order": "undecided"}, "values": {"magnetic order": "ferromagnetic", "net spin moment": 37.99, "spin moment of Gd": 7.3}, "volume_above_measured_percent": -1.0, "vCPU_hours": 22, "longest_run": "Our DFT code, HSEsol relaxation (32 atoms, 2×2×2 k-mesh, spin-polarised, 5 steps): 16 min on 32 vCPUs (AMD EPYC)"}, {"method": "PBE0", "program": "our DFT code", "qualified_as": {"magnetic order": "undecided"}, "values": {"magnetic order": "ferromagnetic", "net spin moment": 38.0, "spin moment of Gd": 7.31}, "volume_above_measured_percent": 1.8, "vCPU_hours": 30, "longest_run": "Our DFT code, PBE0 relaxation (32 atoms, 2×2×2 k-mesh, spin-polarised, 5 steps): 23 min on 32 vCPUs (AMD EPYC)"}, {"method": "r²SCAN0", "program": "our DFT code", "values": {"magnetic order": "ferromagnetic", "net spin moment": 38.0, "spin moment of Gd": 7.35}, "volume_above_measured_percent": 2.1, "vCPU_hours": 23, "longest_run": "Our DFT code, r²SCAN0 relaxation (32 atoms, 2×2×2 k-mesh, spin-polarised, 4 steps): 17 min on 32 vCPUs (AMD EPYC)"}, {"method": "r²SCANh", "program": "our DFT code", "values": {"magnetic order": "ferromagnetic", "net spin moment": 38.01, "spin moment of Gd": 7.34}, "volume_above_measured_percent": 1.8, "vCPU_hours": 21, "longest_run": "Our DFT code, r²SCANh relaxation (32 atoms, 2×2×2 k-mesh, spin-polarised, 4 steps): 16 min on 32 vCPUs (AMD EPYC)"}]}, "without_a_value": [{"methods": ["SCAN in VASP"], "why": "Our set-up doesn't run it."}, {"methods": ["r²SCAN in ABINIT"], "why": "It gave no result. It was stopped before it finished."}, {"methods": ["revTPSS in VASP"], "why": "Our set-up doesn't run it."}, {"methods": ["MS2 in VASP"], "why": "Our set-up doesn't run it."}, {"methods": ["r²SCAN-L in VASP"], "why": "Our set-up doesn't run it."}, {"methods": ["OFR2 in VASP"], "why": "Our set-up doesn't run it."}]}